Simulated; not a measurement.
{"formula": "BaCu2SnS4", "space_group": "P3_121", "property": "point defect", "of": {"defect": "Ba vacancy"}, "method": {"name": "r²SCAN supercell at one k-point, searched from several starting structures in PBEsol, corrected for its size, and set against HSE06's band edges", "program": "VASP 6.6.1, with our DFT code for the band edges and the permittivity, and pydefect 0.10.1 for the correction"}, "notes": ["Charges from +2 to −2 were calculated, in a supercell of 72 atoms whose images lie 11.1 Å apart. There, at one mean-value k-point, away from Γ, VASP relaxed 29 defect structures with PBEsol, and then, with r²SCAN, the best at each charge that the defect held. A relaxation stops, often at its first step in the second functional, once it is predicted to gain under 4 meV more in the first or 8 meV in the second, and that gain is counted. One that runs out of steps may have up to 50 meV left. The size correction (after Kumagai and Oba) uses a static permittivity of 11.2 to 11.8 by axis.", "At a charge of 0 or above, the vacancy's holes can bond the anions around it in many ways. So further starting structures brought those anions together, or moved one towards the empty site. The most promising new structures, if any, were also relaxed in r²SCAN, and count where it finds them clearly lower. A still lower one isn't ruled out.", "The remaining notes are on the crystal's structure and ground state.", "r²SCAN puts Cu's and Ag's filled d levels too high, so such a compound's gap is typically 0.6 to 1.1 eV too narrow, and can close."], "caution": "Some of these results are doubtful; see the notes after them.", "values": {"host_band_gap_eV": 1.6, "stable_charges": [0, -1, -2], "further_charges_may_be_stable": true, "transition_levels": [{"charges": "0/-1", "above_valence_band_eV": null, "below_conduction_band_eV": null}, {"charges": "-1/-2", "above_valence_band_eV": 0.24, "below_conduction_band_eV": 1.36}], "formation_energy_with_fermi_level_at_valence_band_top_eV": {"0": null, "-1": 2.88, "-2": 3.13}, "formation_energy_with_fermi_level_in_mid_gap_eV": 1.52, "growth_for_these_energies": {"favours_the_defect": "most", "chemical_potentials_from_elements_at_0_K_eV": {"Ba": -4.48}, "in_equilibrium_with": ["solid Ba₂SnS₄ from the Materials Project", "solid Cu₃SnS₄ from Alexandria"]}, "opposite_growth": {"chemical_potentials_from_elements_at_0_K_eV": {"Ba": -4.04}, "in_equilibrium_with": ["elemental Cu", "solid Ba₂SnS₄ from the Materials Project"], "adds_to_formation_energy_eV": 0.43}, "unpaired_electrons": {"-1": 1, "-2": 0}}, "structure": {"cell": {"a": 6.389, "c": 15.718}, "sites": [["Ba", "3a", 0.4261, 0, "1/3"], ["Cu", "6c", 0.0635, 0.4321, 0.4214], ["Sn", "3b", 0.2945, 0, "5/6"], ["S", "6c", 0.0601, 0.5582, 0.0469], ["S", "6c", 0.1124, 0.7653, 0.502]], "relaxed_in": "r²SCAN", "starting_structure": "a calculated one from the Materials Project"}, "ground_state": {"method": "r²SCAN", "program": "our DFT code", "energy_above_hull_meV_per_atom": 0, "magnetic_order": "none"}, "notes_on_the_results": {"notes": ["Aligned by the mean electrostatic potential, HSE06's valence-band top lies 0.64 eV below r²SCAN's, and its conduction-band bottom 0.19 eV above r²SCAN's, whose gap is 0.77 eV with the supercell's settings. These values leave out spin–orbit coupling, which narrows the ground state's gap by 0.02 eV. Unless it is said below, a deep level stays put while those edges move, so its depth changes by that edge's shift.", "The level (0/−1) isn't given: a further hole may well be held like the one before it, but this method can't show how deeply. It isn't known whether the defect can turn positive. At a charge of −1 the hole has a wide orbital made of the band's own states, so that hole's energy is counted from the valence-band top, and moves with it from r²SCAN to HSE06.", "At a charge of −2, its 8 nearest S (at first 3.21 to 3.32 Å away) move by under 0.05 Å on average, and its 6 nearest Cu (at first 3.47 to 3.87 Å away) move about 0.1 Å inwards. At a charge of −1, with one unpaired electron and 49% of the atoms' spin on seven Cu and one S, its 8 nearest S (at first 3.21 to 3.32 Å away) move by under 0.05 Å on average, and its 6 nearest Cu (at first 3.47 to 3.87 Å away) move about 0.1 Å inwards.", "The following capture's numbers are only for information, and aren't settled, since a carrier has a wide orbital, which so small a cell confines. At a charge of −1 the defect can capture an electron from the conduction-band bottom, which frees 1.36 eV. The atoms then move, by 0.8 amu^½ Å in mass-weighted distance, and give 0.09 eV to phonons, so the emission peaks at 1.27 eV. Of that relaxation, 0.05 eV is the correction for the cell's size, mostly for the ions' polarisation beyond it. The motion and its forces are only those within the cell. They relax too little within the cell for the phonons' energy to be told from noise, but by a classical estimate the band is 0.16 eV wide at half its height at 300 K. As it came, that energy is 26 meV, for a Huang–Rhys factor of 3.2, which is only for information. The two states' parabolas cross 4.8 eV up, which is the classical barrier to capture without light. Any error in HSE06's gap passes into these energies.", "These further numbers aren't settled. By r²SCAN's own states, at 0, −1 and −2, (0/−1) lies 0.08 eV inside the valence band. A carrier in a wide orbital is counted from its band edge there, and moves with it from r²SCAN to HSE06. The energy of so spread a hole depends on the cell. At its one k-point, the perfect crystal's highest filled level lies 0.14 eV below the valence-band top.", "These numbers aren't settled, and are only for information. With the Fermi level at the valence-band top, the formation energy came out at 2.81 eV or less at a charge of 0. A bound isn't a run's energy, but that of the next charge with a weakly bound carrier added.", "With the Fermi level less than 0.04 eV below the conduction-band bottom its energy is below zero, so it would form until it had pushed the Fermi level back."], "on_the_method": {"known_error": "This sort of defect wasn't checked systematically, but donors' levels deeper than 0.1 eV were 0.4 eV from measured ones on average, and anion vacancies' 0.6 eV; formation energies were 0.5 eV off for Schottky and Frenkel pairs, nearly all in halides, and a like calculation of neutral oxygen vacancies was 0.8 eV off."}}, "run_times": {"this_property": ["Our DFT code, HSE06 single point with band energies (24 atoms, 36 k-points, bands at 1 k-point): 5.0 min on 16 vCPUs (AMD EPYC).", "Our DFT code, r²SCAN single point with band energies (24 atoms, 50 k-points, bands at 4 k-points): 34 s on 4 vCPUs (AMD EPYC).", "Our DFT code, r²SCAN DFPT Γ-point phonons, permittivity and Born charges with their ground state (24 atoms, 72 k-points, further k-points of its own for the field's response): 6.9 min on 16 vCPUs (Intel Xeon 6975P-C).", "pydefect, finite-size charge corrections, 20 runs: 2 to 3 s each on 4 vCPUs, summing to 52 s.", "Its runs, timed or not, include those on the perfect crystal, and any on an element, but not those behind its hull of competing phases."]}}